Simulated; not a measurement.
{"formula": "Ca3NiMnO6", "space_group": "R-3c", "property": "surface energy and band edges", "of": {"face": "(1 0 -1 1)", "terminations": ["Ca, with O at 0.21 Å beneath it as cut", "O, with CaNi at 0.24 Å beneath it as cut"]}, "method": {"name": "r²SCAN+U (U = 2.4 eV on Ni and 1.7 eV on Mn) on a slab, with HSE06 for the band edges that are marked so", "program": "dft", "known_error": "Magnets with a gap are untested, and on ten faces of other crystals ionisation energies were on average 0.8 eV too low in r²SCAN and 0.4 eV off in HSE06, and up to 1.7 and 1.1 too low. No slab in those tests had a U."}, "notes": ["The slab was started in the crystal's magnetic order, and no other was tried at the face.", "The band edges are the crystal's own, and leave out the face's states in the gap, which either side may hold.", "The moments are sizes, for each element's outermost atoms, however deep those lie. Each is within a sphere whose radius is about 0.4 of its atom's shortest bond, so a change in that bond at the face changes the value by that alone.", "The cut breaks 25.0 Ca–O (2.35 to 2.66 Å), 5.0 Ni–O (2.13 Å) and 2.5 Mn–O (1.90 Å) bonds per nm², for the two new faces together.", "The slab's two sides differ, so its energy and stress are their means, and any pair of numbers is in the order of the terminations.", "The slab is bare and stoichiometric. A learned potential (PET-OMat) chose its cut and starting positions, from which r²SCAN+U relaxed it, with its middle held. A reconstruction may have been missed.", "The remaining notes are on the crystal's structure and ground state.", "In our tests on oxides, the gap in r²SCAN with a U missed measured ones by 0.5 eV on average, and was about as often too wide as too narrow.", "r²SCAN+U can choose the wrong magnetic order, or give one to a crystal that really has none."], "caution": "Some of these results are doubtful; see the notes after them.", "values": {"mean_surface_energy_J_per_m2": 1.36, "ionisation_energy_eV": [4.72, 5.1], "electron_affinity_eV": [1.77, 2.15], "ionisation_energy_hse06_eV": [5.35, 5.68], "electron_affinity_hse06_eV": [1.27, 1.6], "filled_surface_states_above_valence_top_eV": 0.47, "empty_surface_states_below_conduction_bottom_eV": 0.61, "mean_tensile_surface_stress_averaged_over_directions_N_per_m": 0.6, "outer_atoms_move_out_from_slab_middle_A": [{"Ca": -0.24}, {"O": -0.08}], "moment_within_spheres_of_topmost_atoms_μB": [{"Mn": 2.43, "Ni": 1.64}, {"Mn": 2.57, "Ni": 1.57}], "their_moment_within_spheres_in_the_crystal_μB": [{"Mn": 2.58, "Ni": 1.66}, {"Mn": 2.58, "Ni": 1.66}]}, "structure": {"cell": {"a": 9.104, "c": 10.544}, "sites": [["Ca", "18e", 0.362, 0, 0.25], ["Ni", "6a", 0, 0, 0.25], ["Mn", "6b", 0, 0, 0], ["O", "36f", 0.0302, 0.1799, 0.3916]], "relaxed_in": "r²SCAN+U (U = 2.4 eV on Ni and 1.7 eV on Mn)", "starting_structure": "a calculated one from the Materials Project", "slab": {"atoms": 66, "thickness_A": 18.9, "surface_cell": {"a": 6.32, "b": 6.32, "gamma": 92.1}}}, "ground_state": {"method": "r²SCAN+U", "program": "dft", "energy_above_hull_meV_per_atom": 2, "magnetic_order": "ferrimagnetic", "kind_of_order_is_decided_in_this_method": false}, "notes_on_the_results": {"notes": ["In HSE06 the crystal and the slab may have their open shells in different states, so its band edges are less sure.", "In the slab's middle, the orbitals that have a U started from the crystal's own filling. Near its faces they went on from a thinner slab's, which had started from that too. The free atoms were slightly shaken. Some or all of the outer Ni ions ended in another filling than the crystal's. The outer ions' other fillings weren't searched, and one may lie lower.", "The remaining notes are on the crystal's structure and ground state.", "The magnetic order is undecided, since the lowest states are too close to rank with confidence.", "The gap depends on the order: in r²SCAN+U and on the same k-points, another state, with opposed spins and no net moment, has a gap that is 0.09 eV wider."]}, "run_times": {"this_property": ["The learned potential PET-OMat, first guess at the structure, which DFT may not use (22 atoms): 9 s on 4 vCPUs (AMD EPYC).", "The learned potential PET-OMat, screening and relaxations of candidate slabs, 4 runs: from 65 s (at most 96 atoms, 1 face) to 3.2 min (at most 96 atoms, 9 faces) on 16 vCPUs (Intel Xeon), summing to 7.8 min.", "r²SCAN+U relaxation in a fixed cell, 9 runs (spin-polarised): from 45 s (22 atoms, 72 k-points, 5 steps) to 6.0 min (110 atoms, 4 k-points, cell with vacuum, 7 steps) on 16 vCPUs (AMD EPYC), summing to 22 min.", "r²SCAN+U single point, 3 runs (22 atoms, spin-polarised): from 22 s (4×4×4 k-mesh) to 39 s (72 k-points) on 4 vCPUs (AMD EPYC), summing to 95 s.", "r²SCAN+U single point, 13 runs (spin-polarised): from 34 s (44 atoms, 4 k-points, cell with vacuum) to 10 min (110 atoms, 9 k-points, cell with vacuum) on 16 vCPUs (AMD EPYC), summing to 36 min.", "r²SCAN+U single point (110 atoms, 49 k-points, spin-polarised, cell with vacuum): 23 min on 32 vCPUs (AMD EPYC).", "r²SCAN+U single point with band energies, 3 runs (bands at 20 k-points, spin-polarised, cell with vacuum): from 4.0 min (66 atoms, 16 k-points) to 11 min (110 atoms, 9 k-points) on 16 vCPUs (AMD EPYC), summing to 24 min.", "r²SCAN+U single point with band energies (22 atoms, 32 k-points, bands at 1 k-point, spin-polarised): 18 s on 4 vCPUs (AMD EPYC).", "HSE06 single point with band energies (22 atoms, 32 k-points, bands at 1 k-point, spin-polarised): 59 s on 16 vCPUs (AMD EPYC).", "HSE06 single point, 2 runs (4 k-points, spin-polarised, cell with vacuum): 35 min (44 atoms) and 1.9 h (66 atoms) on 16 vCPUs (AMD EPYC).", "HSE06 single point (66 atoms, 4 k-points, spin-polarised, cell with vacuum): 2.4 h on 32 vCPUs (AMD EPYC).", "Together these used 153 vCPU-hours.", "These runs were for 4 cuts of its faces together."]}}